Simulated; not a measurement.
{"formula": "FeTaO4", "space_group": "Pnc2", "property": "magnetic ordering temperature, exchange couplings and magnons", "method": {"name": "r²SCAN linear response, with a classical Monte Carlo", "program": "The DFT code and UppASD 6.0.2"}, "notes": ["The spins are turned slightly, with all the electrons free to relax, and the energy is mapped on E = −Σ J e·e over pairs of unit vectors, so a positive J favours parallel spins.", "The magnons are from linear spin-wave theory without anisotropy.", "The response leaves out the U with which the crystal was relaxed.", "The Curie–Weiss temperature is much rougher than an ordering temperature, and can have the wrong sign where couplings compete.", "A coupling's neighbours are the number of such pairs that an atom of its first site has, on average.", "With the same couplings, quantum spins S would have mean-field and Curie–Weiss temperatures (S + 1)/S times as large as these classical ones.", "The values leave out spin–orbit coupling.", "The remaining notes are on the crystal's structure and ground state.", "In our tests on oxides, the gap in r²SCAN with a U missed measured ones by 0.5 eV on average, and was about as often too wide as too narrow.", "r²SCAN+U can choose the wrong magnetic order, or give one to a crystal that really has none."], "caution": "Some of these results are doubtful; see the notes after them.", "values": {"neel_temperature_K": 198, "mean_field_temperature_K": 370, "curie_weiss_temperature_K": -408, "model_keeps_the_order": true, "magnon_bandwidth_meV": 42, "fastest_magnon_speed_km_per_s": 18, "slowest_magnon_speed_km_per_s": 3.2, "mean_spins_with_what_they_induce_μB": {"Fe": 4.89}, "chief_couplings": [{"pair": "Fe–Fe", "distance_Å": 3.65, "neighbours": 4, "spins": "opposed", "J_meV": -23.9}, {"pair": "Fe–Fe", "distance_Å": 4.67, "neighbours": 2, "spins": "parallel", "J_meV": -0.8}, {"pair": "Fe–Fe", "distance_Å": 6.2, "neighbours": 4, "spins": "opposed", "J_meV": -1.0}, {"pair": "Fe–Fe", "distance_Å": 6.2, "neighbours": 4, "spins": "opposed", "J_meV": -0.2}]}, "measured": ["Measured on FeTaO4 (P42/mnm): Curie-Weiss temperature -456 K.", "Measured on FeTaO4 (P42/mnm): Néel temperature 180 K."], "structure": {"cell": {"a": 5.005, "b": 4.666, "c": 5.624}, "sites": [["Fe", "2a", 0, 0, 0], ["Ta", "2b", 0.5, 0, 0.3474], ["O", "4c", 0.1775, 0.2245, 0.2809], ["O", "4c", 0.3361, 0.7297, 0.5546]], "relaxed_in": "r²SCAN+U (U = 2.5 eV on Fe)", "starting_structure": "a calculated one from the Alexandria database"}, "ground_state": {"method": "r²SCAN+U", "program": "dft", "energy_above_hull_meV_per_atom": 13, "magnetic_order": "antiferromagnetic"}, "notes_on_the_results": {"notes": ["In this calculation it is an insulator.", "All of one atom's couplings add up to: Fe +95.7 meV. In such a sum each counts as positive where it favours this order. The model fades them out between 7 and 14 Å, and each sum is of the faded ones, though the chief couplings are given whole. In the model, parallel spins lie 101 meV per spin above this order, with the structure held.", "In the model this order is stable against every small turn, so no spiral, canting or other order lies lower.", "In one direction its order has next to no stiffness, since its layers or chains are hardly coupled or since couplings cancel, and a lone layer or chain of such spins never quite orders. So the Monte Carlo's figure is only an estimate: the temperature at which the order spreads across the finite sample that was simulated, or across one of its layers. Whether and where the real crystal orders would depend on its anisotropy and on quantum fluctuations, which are left out.", "The response is on a k-mesh of 180 points, with a smearing of 0.05 eV.", "For Cr, Mn, Fe and Ni, r²SCAN's couplings are usually too strong (judging by Alaei et al., arXiv:2504.15764). Classical spins order too low, which partly hides that in the temperature.", "The remaining notes are on the crystal's structure and ground state.", "The crystal lies 13 meV per atom above another structure of this formula, one from the Materials Project in space group P2/c."]}, "run_times": {"this_property": ["r²SCAN single point (12 atoms, 120 k-points, spin-polarised, light settings): 10 s on 4 vCPUs (AMD EPYC).", "r²SCAN single point with exchange couplings (12 atoms, 180 k-points, spin-polarised): 5.3 min on 16 vCPUs (Intel Xeon).", "UppASD, classical Heisenberg Monte Carlo temperature scan with the model's ground state and spin waves (2 spins and 170 couplings per cell, supercells of some thousands of spins): 6.8 min on 2 vCPUs (AMD EPYC).", "Together these used 99 vCPU-minutes."]}}